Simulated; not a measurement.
{"formula": "Na2In2GeSe6", "space_group": "Cc", "property": "the gap in a hybrid made for molecules, with unscreened exchange at long range", "method": {"name": "a long-range corrected hybrid, starting from the crystal as relaxed in r²SCAN+rVV10", "program": "dft", "settings": {"hybrid": "LC-wPBE"}, "run_in": "LC-ωPBE", "as_run": ["The DFT code calculated the crystal as relaxed in r²SCAN+rVV10, with no atom moved, in LC-ωPBE, which has no exact exchange at short range and 100% at long range, on PBE."], "in_general": "CAM-B3LYP (Yanai et al., 2004) and LC-ωPBE (Vydrov and Scuseria, 2006) lack a crystal's screening. Spin–orbit coupling and zero-point motion are left out. Allowing for those, in our tests CAM-B3LYP's gaps were 1 to 3 eV too wide in semiconductors and main-group oxides, and LC-ωPBE's 4 to 5, reaching 5 and 7 with partly filled d shells. CAM-B3LYP was within about 1 eV in alkali halides and alkaline-earth fluorides. The DFT code gives the levels and the moments. Our own scripts find the band edges, taking levels between the k-mesh's points from a like hybrid of shorter range."}, "notes": ["The DFT code calculated the crystal as relaxed in r²SCAN+rVV10, with no atom moved, in LC-ωPBE, which has no exact exchange at short range and 100% at long range, on PBE."], "values": {"band_gap_by_LC-ωPBE_in_eV": 7.07}, "structure": {"cell": {"a": 12.725, "b": 8.096, "c": 12.822, "beta": 108.9}, "sites": [["Na", "4a", 0, 0.0763, 0], ["Na", "4a", 0.2184, 0.3052, 0.67], ["In", "4a", 0.0364, 0.4209, 0.3135], ["In", "4a", 0.3513, 0.0644, 0.0087], ["Ge", "4a", 0.2903, 0.226, 0.2551], ["Se", "4a", 0.0185, 0.2758, 0.4854], ["Se", "4a", 0.2103, 0.0038, 0.8112], ["Se", "4a", 0.213, 0.2578, 0.0636], ["Se", "4a", 0.25, 0.4603, 0.3461], ["Se", "4a", 0.4143, 0.2005, 0.6268], ["Se", "4a", 0.4847, 0.235, 0.2999]], "relaxed_in": "r²SCAN+rVV10", "starting_structure": "a measured one from the Crystallography Open Database"}, "notes_on_the_results": {"notes": ["Band gap (LC-ωPBE): 7.07 eV, direct, at Γ. r²SCAN+rVV10's own gap is 1.82 eV, from a point near k = (0, 0.17, 0) to Γ, and its least direct gap is 1.83 eV. Here k is in the reciprocal axes of the conventional cell."]}, "run_times": {"this_calculation": ["LC-ωPBE single point (22 atoms, 18 k-points): 2.0 min on 32 vCPUs (AMD EPYC).", "The DFT code, double-range-separated hybrid single point with band energies (22 atoms, 18 k-points, bands at 5 k-points): 3.2 min on 32 vCPUs (AMD EPYC).", "Together these used 2.8 vCPU-hours."]}}